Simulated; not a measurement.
{"material": "amorphous Si₆₁Al₃₀Ge₉ oxide", "family": "silicate glasses and oxynitrides", "design": {"base": "Si", "second": "Al", "second_percent": 30, "third": "Ge", "third_percent": 9, "fourth": null, "fourth_percent": 0, "nitrogen": 0}, "nominal_atomic_percent": {"Al": 10.53, "Ge": 3.16, "O": 64.91, "Si": 21.4}, "method": "The learned potential PET-MAD-S 1.6 cooled 6 melts of about 99 atoms (starting temperature 3900 to 4300 K) at 85 to 95 K/ps, with its pressure corrected to DFT's, to 45% of their starting temperature, and then to 300 K in a few ps. r²SCAN+rVV10 then relaxed each glass's atoms and volume at 0 K. Springs kept the hot anions from pairing. So fast a quench leaves more disorder than a real glass has, and the composition may really crystallise or unmix. VASP then calculated the cells in r²SCAN+rVV10 at one k-point, without spin. A cell counts as relaxed if no force is over 0.15 eV/Å. A learned potential proposes how the ions follow a strain or a field, and directions in which it slides are pinned. That can leave one cell's modulus a fifth too high. The moduli are Voigt's averages, an upper bound. Neighbours are counted within 1.32 times the cation's usual distance to its three nearest anions, and their means are over the cations. The mean bond length averages each kind of bond's median. The formation energy is from the elements' crystals and molecules, whose runs had their own cutoff and k-meshes, with no correction. The electrons' responses are plain r²SCAN's. The spectrum is of independent electrons on a finer mesh, with the empty bands raised by HSE06's shift. Tauc's line is fitted where α is 30,000 to 200,000 per cm, and no gap is given where it ends well below the cells' lowest transitions. The index is at 633 nm, from ε∞ in a finite field, with that spectrum's dispersion.", "check_against_measurements": {"summary": "Against measurements on dense films and bulk glasses of oxides and oxynitrides, this method's mean error, and its root-mean-square error in a change, were: density 1% low and 5% (45 cases); Young's modulus 18% low and 21% (29 cases); index 1% high and 3% (34 cases); dielectric constant κ 3% low and 37% (76 cases); Tauc gap 13% low and 23% (31 cases, and 1 with no value). Over amorphous materials of all sorts, they were 1% high and 2% for 50 bond lengths, and 1% high and 13% for 53 coordination numbers. No formation energy or thermal conductivity was compared.", "properties": {"density": {"bar": "met", "least_change_taken_as_resolved": "12%"}, "Young's modulus": {"bar": "missed, with an error in a change of 21% (23% among films), against a bar of 11% and 64% for predicting no change", "least_change_taken_as_resolved": "26%"}, "refractive index": {"bar": "missed, with an error in a change of 4.1% among films, against a bar of 3.5% and 19% for predicting no change", "least_change_taken_as_resolved": "7%"}, "dielectric constant κ": {"bar": "missed, with an error in a change of 37% (45% among films), against a bar of 15% and 90% for predicting no change", "least_change_taken_as_resolved": "45%"}, "Tauc gap": {"bar": "missed, with an error in a change of 23%, against a bar of 9% and 39% for predicting no change", "least_change_taken_as_resolved": "26%"}, "mean bond length": {"bar": "missed, with an error in a change of 2.7% among films, against a bar of 2% and 22% for predicting no change", "least_change_taken_as_resolved": "4%"}, "mean coordination number": {"bar": "missed, with an error in a change of 13% (15% among films), against a bar of 10% and 69% for predicting no change", "least_change_taken_as_resolved": "17%"}}}, "density_g_per_cm3": {"mean": 2.542, "standard_error": 0.057, "cells": 6}, "youngs_modulus_gpa": {"mean": 76.336, "standard_error": 3.278, "cells": 6}, "refractive_index": {"mean": 1.535, "standard_error": 0.012, "cells": 4}, "static_dielectric_constant": {"mean": 5.083, "standard_error": 0.207, "cells": 4}, "tauc_gap_ev": {"mean": 5.687, "standard_error": 0.072, "cells": 4}, "mean_coordination": {"mean": 4.087, "standard_error": 0.015, "cells": 6}, "mean_bond_length_angstrom": {"mean": 1.676, "standard_error": 0.003, "cells": 6}, "formation_energy_ev_per_atom": {"mean": -2.876, "standard_error": 0.012, "cells": 6}, "reuss_lower_bound_on_youngs_modulus_gpa": 68.331, "neighbours": {"Al": {"O": {"number": 4.21, "median_distance_angstrom": 1.765}}, "Ge": {"O": {"number": 4.105, "median_distance_angstrom": 1.745}}, "O": {"Al": {"number": 0.678, "median_distance_angstrom": 1.765}, "Ge": {"number": 0.203, "median_distance_angstrom": 1.745}, "Si": {"number": 1.327, "median_distance_angstrom": 1.621}}, "Si": {"O": {"number": 4.024, "median_distance_angstrom": 1.621}}}, "spectrum": {"note": "Near and below the gap it includes the defect states that so fast a quench leaves.", "photon_energy_ev": [4.7, 5.2, 5.7, 6.2, 6.7, 7.2, 7.7, 8.2, 8.7], "epsilon_2": [0.004, 0.005, 0.013, 0.042, 0.089, 0.183, 0.316, 0.447, 0.561]}, "notes_on_the_results": {"remarks": ["HSE06's highest filled and lowest empty levels at Γ, which may be a defect's, lie 5.62, 4.74, 5.63, 5.94 eV apart in the cells. It puts the six levels on each side of the gap 1.24 eV further apart, on average, than r²SCAN does.", "Tauc's line is fitted to the cells' mean r²SCAN spectrum of independent electrons, raised by that much, where α is 30,000 to 200,000 cm⁻¹. α first reaches 10,000 cm⁻¹ at 6.40 eV and 100,000 cm⁻¹ at 8.15 eV.", "The cells' own indices are 1.545, 1.509, 1.565, 1.522, and those cells' mean density is 2.601 g/cm³."]}, "run_times": ["melt and quench on the learned potential PET-MAD-S 1.6 (with VASP's single points, to correct its pressure), 6 runs (97 to 102 atoms): 4,599 to 6,062 s each on 4 vCPUs (Intel Xeon).", "r²SCAN+rVV10 relaxation in VASP, 6 runs (97 to 102 atoms): 429 to 1,832 s each on 16 vCPUs (AMD EPYC, Intel Xeon).", "r²SCAN response to a field in VASP, 4 runs (97 to 102 atoms): 1,320 to 2,089 s each on 16 vCPUs (AMD EPYC).", "r²SCAN response to a field in VASP (again, by damped steps, as the Born charges had missed their sum rule) (97 atoms): 2,574 s on 16 vCPUs (Intel Xeon).", "r²SCAN+rVV10 force constants in VASP, 4 runs (97 to 102 atoms): 1,057 to 1,954 s each on 16 vCPUs (AMD EPYC, Intel Xeon).", "r²SCAN+rVV10 elastic constants in VASP, 6 runs (97 to 102 atoms): 1,451 to 2,445 s each on 16 vCPUs (AMD EPYC, Intel Xeon).", "HSE06 levels in VASP, 4 runs (97 to 102 atoms): 173 to 198 s each on 16 vCPUs (AMD EPYC).", "r²SCAN optical spectrum in VASP, 4 runs (97 to 102 atoms): 347 to 818 s each on 16 vCPUs (AMD EPYC, Intel Xeon)."]}